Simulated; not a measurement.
{"formula": "RaCeBr4", "space_group": "C2/c", "property": "altermagnetism and spin splitting", "method": {"name": "r²SCAN+U (U = 1 eV on Ce)", "program": "dft", "known_error": "Its classing of a given order agreed with a second analysis for all 137 antiferromagnets in our tests, so it is as sure as the calculated order and structure."}, "notes": ["These values belong to the calculated collinear order, which may well not be the real one, and another order would have others.", "In the calculated order, spins are opposed in half of the Ce–Ce pairs at 3.55 Å. The real crystal's pattern can be another.", "The values leave out spin–orbit coupling.", "The remaining notes are on the crystal's structure and ground state.", "Nearly all the compounds of Ra from which the hull is built are copies of like elements' compounds, so a missing competing phase is likelier than usual.", "In our tests on UO₂, CeO₂ and CeF₃, the gap in r²SCAN+U was about 1 to 3 eV too narrow (against the measured gaps in Chen and Kaltsoyannis, J. Phys. Chem. C 126, 11426, 2022; Lukens et al., Chemical Science, 2023; and Itoh et al., Journal of Luminescence, 2009).", "r²SCAN+U can choose the wrong magnetic order, or give one to a crystal that really has none."], "structure": {"cell": {"a": 9.896, "b": 14.387, "c": 7.1, "beta": 121.65}, "sites": [["Ra", "4e", 0, 0.1371, 0.25], ["Ce", "4e", 0, 0.5017, 0.25], ["Br", "8f", 0.1117, 0.3295, 0.5777], ["Br", "8f", 0.2077, 0.0615, 0.7826]], "relaxed_in": "r²SCAN+U (U = 1 eV on Ce)", "starting_structure": "a guess, made by putting other elements into another crystal's structure, with its cell estimated from like compounds, by learned potentials and a fit to DFT's volumes"}, "values": {"is_altermagnet": false, "largest_spin_moment_within_a_sphere_μB": 1.35}, "ground_state": {"method": "r²SCAN+U", "program": "dft", "energy_above_hull_meV_per_atom": 0, "magnetic_order": "antiferromagnetic"}, "notes_on_the_results": {"notes": ["It isn't an altermagnet, since a translation takes one spin's atoms to the other's, which makes the two spins' bands the same at every k-point. None of the orders that were searched is one."]}}